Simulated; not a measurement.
{"what": "Modifying a surface, as before an etch: OH replaced by F, on AlN(10-10), with one OH on each top Al and one H on each top N", "coverage": "4 exchanges in the cell, which is 4.3 per nm², or 2/3 for each (1×1) cell of the unreconstructed face", "series": "The coverage changes, through 1, 2, 4 and 6 in the cell.", "method": "Plane-wave PAW DFT in our DFT code, with a smooth cutoff centred on 570 eV, a Γ-centred 2×2 mesh, a dipole correction, and Gaussian smearing of 0.02 eV, extrapolated to zero. Slabs and gases were relaxed in r²SCAN+rVV10. RPBE, rev-vdW-DF2 and HSE06 are single points on the r²SCAN+rVV10 structures and lattice, and of those only rev-vdW-DF2 has dispersion. The cell keeps the untreated lattice, so a modified layer can be strained. Energies have no zero-point, thermal or spin–orbit terms, and none is a barrier. Each slab's energy had a search for lower electronic states, spin-polarised ones included (a lighter one in HSE06). Each gas is the lowest of a few shapes, in each functional's own lowest spin, which needn't be the measured ground state.", "starting_surface": "Al₄₈H₂₄N₄₈O₁₂, over 92.6 Å². The slab was cut from the bulk crystal, with 4 bilayers and the same ending on its back. That and the lowest 2 bilayers are held. The best arrangements from annealing with the learned potential PET-MAD-S were at most 0.01 eV lower in DFT.", "search": "Basin hopping with short anneals, on the learned potentials PET-MAD-XS and PET-MAD-S (1.6), which have no spin, tried 6,344 structures, with the added atoms on the surface, in its bonds and beneath it. The lowest structures with other added elements were also tried here, first on a learned potential. The surface's own atoms could move, but none was added or lost beyond the exchange, which fixes only the net composition. A structure didn't count if a molecule had come off (but for a hydride that hydrogen bonds hold), if two like added atoms had bonded, if one lay among the held atoms, or if it stood over 6 Å above the starting top. DFT calculated 11 of them and relaxed 6, with PET-MAD-S choosing the optimiser's steps. The lowest in this cell needn't be the real surface's form, nor one that it can reach.", "known_errors": "This surface's values haven't been checked against measurements. On elemental metals, r²SCAN+rVV10 overbound 14 measured adatoms by a mean 12% of their bonds (0.41 eV), and RPBE erred by 5%. Against nine measured enthalpies of reactions among main-group gases, the bare electronic energies were off by a mean 2% (0.16 eV) in r²SCAN+rVV10, 8% in RPBE, 5% in rev-vdW-DF2 and 2% in HSE06. Against four of tungsten's fluorides, which also lack spin–orbit coupling, r²SCAN+rVV10 overbound by a mean 7% (0.9 eV). Removal energies haven't been checked against measurements, and aren't etch rates. They can jump by several eV between coverages, with how well the hole heals. Of about 1,600 whose remaining atoms another calculation also reached, a fifth were over 10% lower with the rest in its lowest known form. RPBE's removal energies can be far below the others'. In one test each on Si, TiN and HfO₂, relaxing the slabs in RPBE at its own volume raised them by 1, 5 and 19% (up to 0.65 eV), which closed under a fifth of that difference. A second search, twice as hard and from another seed, ended over 0.05 eV a cell above or below the first in 3 of 78 plain overlayers, and in 33 of 76 rebuilt layers. Those 33 differed by a median 3% of the mean reaction energy (0.04 eV), and four by over 10%. On the same structures and one k-point, VASP differed from our DFT code by a mean 0.7% in both 173 reaction energies (0.01 eV) and 100 removal energies (0.03 eV).", "lowest_structure_in_r²SCAN+rVV10": "The added atoms lie on the surface, and break none of its back bonds.", "reaction_energies_eV (negative is downhill)": [{"reaction": "OH(surface) + HF(g) → F(surface) + H₂O(g)", "mean_from_the_starting_surface": {"r²SCAN+rVV10": -0.46, "RPBE": -0.53, "rev-vdW-DF2": -0.43, "HSE06": -0.48}, "methods_on_its_sign": "they agree", "mean_from_2_to_4_in_the_cell": {"r²SCAN+rVV10": -0.46, "RPBE": -0.53, "rev-vdW-DF2": -0.43, "HSE06": -0.48}}, {"reaction": "OH(surface) + 1/2 F₂(g) → F(surface) + 1/2 O₂(g) + 1/2 H₂(g)", "mean_from_the_starting_surface": {"r²SCAN+rVV10": -0.79, "RPBE": -0.87, "rev-vdW-DF2": -0.71, "HSE06": -0.77}, "methods_on_its_sign": "they agree"}], "taking_off_an_atom": {"about": "The energy to take one atom of the surface into the gas, alone or with ligands from within 5 Å. PET-MAD-S ranked up to 12 unlike atoms that have enough within that reach, mostly with only their own and the nearest others, and DFT relaxed what the easiest of those left behind. That had no further search, so each value is an upper bound on its reaction's energy in this cell. A lone atom was taken from a modified site. Bonds and moves are net changes, since a like atom can drop into the hole. Only these products were tried.", "from_this_surface": [{"leaves_as": "AlF₃(g)", "its_unpaired_electrons_in_r²SCAN+rVV10": 0, "energy_eV": {"r²SCAN+rVV10": 7.42, "RPBE": 5.74, "rev-vdW-DF2": 6.78, "HSE06": 6.76}, "methods_on_the_sign": "they agree", "bonds_cut": {"Al–N": 3, "Al–F": 2}, "net_bonds_gained_by_the_rest": {"Al–N": 1}, "its_ligands": "It had 1 of its 3 ligands, and took 2 from other atoms.", "atoms_tried": 7, "largest_move_of_the_rest_Å": 0.82}]}, "the_modified_layer": {"about": "All in r²SCAN+rVV10, as means over each group. For the surface's own atoms, two numbers are the values before and after the modification. Bonds are judged by distance. A back bond joins two of the starting surface's atoms, other than H and terminal groups, and counts as broken once it's 25% longer or another atom has gone into it. ICOHP (more negative for a stronger covalent bond, and not a bond energy) and the bond order ICOBI come from our DFT code's own, still provisional projection, and compare only between bonds of the same elements. Bader's charges are left out where their basins are in doubt. Löwdin's depend on the projection, and show only trends.", "added_atoms": [{"atoms": "4 F, bonded to 1 Al", "height_over_those_Å": 1.56, "Bader_charge_e": -0.89, "Löwdin_charge_e": -0.53, "F–Al": {"length_Å": 1.668, "ICOHP_eV": -7.63, "ICOBI": 0.61}}], "lowest_and_highest_added_atom_over_the_starting_top_Å": [-0.62, -0.6], "mean_distance_to_the_nearest_like_added_atom_Å": {"F": 3.12}, "the_surface's_atoms": [{"atoms": "4 Al, bonded to 1 F of the added atoms", "rise_Å": -0.02, "Bader_charge_e": [2.52, 2.53], "change_of_Löwdin_charge_e": 0.07, "back_bonds_an_atom": {"before": 3.0, "kept": 3.0}, "kept_back_bonds": {"to": "N", "length_Å": [1.893, 1.887], "ICOHP_eV": [-5.43, -5.47], "ICOBI": [0.576, 0.579]}}], "broken_back_bonds_in_the_cell": 0}, "levels_eV": {"about": "The edges are the highest filled and lowest empty levels on the mesh, from the vacuum over the top face. The whole slab's are often states of its untreated back, so the upper half's take only levels with a third or more of their weight above about the starting slab's middle, and can jump by 1 eV or more as a level crosses that share. They are a thin slab's, which may be surface states, and aren't the bulk's ionisation energy or electron affinity.", "edges": {"r²SCAN+rVV10": {"before": {"whole_slab": [-6.93, -1.84], "upper_half": [-6.93, -1.84]}, "after": {"whole_slab": [-7.92, -2.79], "upper_half": [-7.92, -2.79]}}, "HSE06": {"before": {"whole_slab": [-7.52, -1.68], "upper_half": [-7.52, -1.68]}, "after": {"whole_slab": [-8.55, -2.65], "upper_half": [-8.55, -2.13]}}}, "rise_of_the_vacuum_level_over_the_held_atoms'_potential": {"r²SCAN+rVV10": 1.0, "RPBE": 0.96, "rev-vdW-DF2": 0.97, "HSE06": 1.03}}, "other_structures": {"others_that_r²SCAN+rVV10_relaxed_to_within_0.01_to_0.2_eV_a_cell": 2, "some_with_other_sites_or_bonds (which needn't be the next lowest)": [{"r²SCAN+rVV10_energy_above_this_one_eV_a_cell": 1.26, "added_atoms": "4 F bonded to 1 Al. Broken bonds of the surface's own: 2. New ones: 2."}]}, "structure": {"about": "Relaxed in r²SCAN+rVV10, in Cartesian Å, and without its 90 deepest atoms.", "cell": [[10.556, 0.0, 0.0], [-4.685, 8.773, 0.0], [0.0, 0.0, 33.0]], "added": ["F 0.34 2.37 14.72", "F -1.90 6.76 14.71", "F 3.19 3.83 14.71", "F 5.95 5.30 14.70"], "others": ["H 8.85 1.28 15.38", "H 1.65 8.60 15.27", "O 8.22 0.86 14.78", "O 0.94 8.19 14.77", "H 1.49 0.50 14.06", "H 4.23 1.97 14.05", "H -0.86 4.90 14.05", "H 6.95 3.44 14.05", "H 4.60 7.83 14.04", "H 1.86 6.40 14.03", "Al 0.62 8.75 13.19", "Al 8.03 1.44 13.17", "Al 2.94 4.37 13.15", "Al -2.13 7.29 13.15", "Al 5.68 5.83 13.15", "Al 0.20 2.90 13.14", "N 1.66 0.19 13.10", "N -0.68 4.58 13.10", "N 4.40 1.65 13.10", "N 7.14 3.12 13.09", "N 2.06 6.03 13.09", "N 4.79 7.49 13.09", "N -0.49 7.53 12.25", "N 1.84 3.13 12.25", "Al 2.73 1.48 12.25", "Al 0.39 5.87 12.24", "Al 10.54 0.02 12.24", "Al 5.47 2.94 12.24", "Al -2.35 4.41 12.24", "Al 3.12 7.33 12.24", "N 4.58 4.59 12.24", "N -3.24 6.06 12.23", "N 9.66 1.67 12.23", "N 6.93 0.22 12.23"]}, "run_times": ["r²SCAN+rVV10 relaxation of the starting surface in our DFT code, with other functionals' single points (132 atoms): 352 s on 16 vCPUs (AMD EPYC).", "r²SCAN+rVV10 relaxations of a gas in our DFT code, with other functionals' single points, 6 runs (2 to 4 atoms): 29 to 1,851 s each on 8 vCPUs (AMD EPYC).", "relaxations with the treatment undone, on the learned potential PET-MAD-S (1.6): 521 s on 16 vCPUs (Intel Xeon).", "HSE06 single points in our DFT code, from r²SCAN+rVV10's states, 2 runs (124 to 132 atoms): 659 to 823 s each on 32 vCPUs (AMD EPYC, AMD EPYC 9755).", "basin hopping on the learned potentials PET-MAD-XS and PET-MAD-S (1.6), 2 runs (128 atoms): 1,447 to 1,467 s each on 16 vCPUs (AMD EPYC, Intel Xeon).", "r²SCAN+rVV10 relaxations of a coverage's candidates in our DFT code, with other functionals' single points (128 atoms): 1,596 s on 16 vCPUs (Intel Xeon).", "relaxations with a learned potential, and not DFT, 2 runs (128 atoms): 1 s each on one shared H100.", "r²SCAN+rVV10 relaxations of the surfaces that products leave behind, in our DFT code, with other functionals' single points (124 atoms): 447 s on 16 vCPUs (AMD EPYC)."]}